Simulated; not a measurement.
{"formula": "NaCeSe2", "space_group": "R-3m", "property": "magnetic ordering temperature, exchange couplings and magnons", "method": {"name": "r²SCAN+rVV10 fit to collinear orders' energies, with a classical Monte Carlo", "program": "The DFT code and UppASD 6.0.2", "known_error": "Our tests had too few crystals with such spins to give its error."}, "notes": ["These values belong to the calculated collinear order, which may well not be the real one, and another order would have others.", "The couplings are from the energies of collinear orders, with the relaxed crystal held. 16 runs were made, in cells of up to 16 atoms. The k-meshes have 48 to 100 points.", "The Curie–Weiss temperature is much rougher than an ordering temperature, and can have the wrong sign where couplings compete.", "With the same couplings, quantum spins S would have mean-field and Curie–Weiss temperatures (S + 1)/S times as large as these classical ones.", "The remaining notes are on the crystal's structure and ground state.", "r²SCAN leaves the 4f electron of trivalent Ce at the Fermi level, which can make an insulator a metal. A partly filled 4f shell has several states in r²SCAN, and a calculation can end in one that is up to 0.1 eV per atom above the lowest.", "r²SCAN+rVV10 can choose the wrong magnetic order, or give one to a crystal that really has none."], "caution": "Some of these results are doubtful; see the notes after them.", "structure": {"cell": {"a": 4.301, "c": 20.525}, "sites": [["Na", "3a", 0, 0, 0], ["Ce", "3b", 0, 0, 0.5], ["Se", "6c", 0, 0, 0.2467]], "relaxed_in": "r²SCAN+rVV10", "starting_structure": "a calculated one from the Materials Project"}, "values": {"curie_temperature_K": null}, "ground_state": {"method": "r²SCAN+rVV10", "program": "dft", "energy_above_hull_meV_per_atom": 0, "magnetic_order": "ferromagnetic", "kind_of_order_is_decided_in_this_method": false}, "notes_on_the_results": {"notes": ["Because of the f moments of Ce, none of the figures below is given as a value.", "They are fitted to E = −Σ J e·e over pairs of unit vectors, so a positive J favours parallel spins. There are 5 couplings, out to 8.6 Å, which take in those of longer bonds. The fit misses the energies by 0.01 meV per spin, where those energies span 0.35 meV per spin. The spins are Ce 1.0 μB, by the orders' net moments. Spin–orbit coupling is left out, and the functional describes the f moments of Ce badly, so what follows may be far from the truth. One of the orders lies 0.34 meV per spin below the calculated order.", "The chief couplings in meV, each with the first atom's number of such neighbours: Ce–Ce −0.08 (6 at 4.30 Å), +0.01 (6 at 7.28 Å), +0.04 (6 at 7.45 Å), −0.01 (6 at 8.45 Å), −0.02 (6 at 8.60 Å).", "All of one atom's couplings add up to: Ce −0.36 meV.", "Cooled in UppASD, the model ends in a spiral or canted state, 0.46 meV per spin below this order. In that state the Ce–Ce pairs at 4.30 Å that are parallel in this order have a mean cosine of −0.50, and the Ce–Ce pairs at 8.60 Å that are parallel in this order have a mean cosine of −0.49.", "In a classical Monte Carlo (UppASD) the cooled state orders at 1.2 K, against 2.2 K in mean field. That state isn't the collinear order that was calculated. In one direction its order has next to no stiffness, since its layers or chains are hardly coupled or since couplings cancel, and a lone layer or chain of such spins never quite orders. So the Monte Carlo's figure is only an estimate: the temperature at which the order spreads across the finite sample that was simulated, or across one of its layers. Whether and where the real crystal orders would depend on its anisotropy and on quantum fluctuations, which are left out. The Curie–Weiss temperature is −1.4 K.", "The remaining notes are on the crystal's structure and ground state.", "The magnetic order is undecided, since the lowest states are too close to rank with confidence.", "The gap depends on the order: in r²SCAN+rVV10 and on the same k-points, another state, with opposed spins and no net moment, has a gap that is 0.09 eV wider.", "Beside the open 4f shell of trivalent Ce, the gap in r²SCAN+rVV10 usually opens at the 4f levels, and one of this size was typically a third of HSE06's in our tests."]}, "run_times": {"this_property": ["r²SCAN+rVV10 single point, 6 runs (8 atoms, spin-polarised): from 33 s (100 k-points) to 73 s (96 k-points) on 4 vCPUs (AMD EPYC), summing to 5.7 min.", "r²SCAN+rVV10 single point, 10 runs (16 atoms, 48 k-points, spin-polarised): 39 to 56 s each on 16 vCPUs (AMD EPYC), summing to 7.7 min.", "UppASD, classical Heisenberg Monte Carlo temperature scan with the model's ground state (1 spin and 15 couplings per cell, supercells of some thousands of spins): 31 s on 16 vCPUs (AMD EPYC).", "Together these used 2.6 vCPU-hours."]}}